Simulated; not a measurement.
{"formula": "HfTiInC", "space_group": "P-3m1", "property": "orbital make-up of the electronic states", "method": {"name": "r²SCAN, with Löwdin's projections of the states", "program": "our DFT code", "known_error": "In our tests on 61 crystals, our DFT code and VASP agreed within 0.05 eV on a centre and 1 point on a share nine times in ten, but another choice of orbitals often changes a share by 10 to 60% of itself, and typically moves a centre by 0.1 eV, or by 0.3 for an early metal's d and 0.7 for a metal's p."}, "notes": ["Our DFT code projects the states on free atoms' orbitals, made orthogonal by Löwdin's method, and our own script averages over energy, so counts and shares are approximate.", "A shell's centre is the mean energy of the middle 80% of its filled states, over all its element's atoms, and its marks are the means around their 10% and 90% points. Its count includes its share of the bonds, so a formally empty shell has one too.", "Energies are from the Fermi level, and states are counted down to −17 eV. A shell may have gaps between its marks, so its centre is a mean and needn't be a level. Weight in a distant band can pull a mark far out, and the centre too.", "Densities of states are of both spins, and are converged to about 5%, except beside narrow peaks and in dips. Those at the Fermi level are averaged over about 0.1 eV, so beside a steep edge they take in its tail.", "The rest of the states lies in shells that aren't named, such as most elements' outer s, or in no orbital, as between the atoms. Most metals' empty p shells aren't projected on, so their neighbours' counts and shares take in part of that weight.", "These states are calculated without spin–orbit coupling, which would split Hf 5d and In 5p."], "structure": {"cell": {"a": 3.231, "c": 14.463}, "sites": [["Hf", "2d", "1/3", "2/3", 0.0858], ["Ti", "2d", "1/3", "2/3", 0.4251], ["In", "2d", "1/3", "2/3", 0.7398], ["C", "1a", 0, 0, 0], ["C", "1b", 0, 0, 0.5]], "relaxed_in": "r²SCAN", "starting_structure": "a calculated one from the Open Quantum Materials Database"}, "values": {"filled_shells": {"Hf 5d": {"electrons_per_atom": 2.9, "centre_eV": null, "lower_mark_eV": null, "upper_mark_eV": -0.6}, "Ti 3d": {"electrons_per_atom": 2.8, "centre_eV": -2.12, "lower_mark_eV": -6.0, "upper_mark_eV": -0.4}, "In 5s": {"electrons_per_atom": 1.2, "centre_eV": -5.39, "lower_mark_eV": -8.2, "upper_mark_eV": -2.1}, "In 5p": {"electrons_per_atom": 2.3, "centre_eV": -2.66, "lower_mark_eV": null, "upper_mark_eV": -0.8}, "C 2p": {"electrons_per_atom": 3.3, "centre_eV": -3.51, "lower_mark_eV": -5.0, "upper_mark_eV": -2.4}}, "states_at_the_fermi_level_per_eV_per_atom": 0.27, "mean_states_per_eV_per_atom_in_ranges_from_the_fermi_level": {"−1.5 to 0 eV": 0.58, "−0.3 to 0 eV": 0.3, "0 to 0.3 eV": 0.26, "0 to 1.5 eV": 0.44}, "shares_at_the_fermi_level_percent": {"Ti 3d": 52, "Hf 5d": 30, "In 5p": 9, "In 5s": 3, "C 2p": 2, "the rest": 4}, "states_at_the_fermi_level_per_eV_per_atom_of_its_element": {"Hf 5d": 0.33, "Ti 3d": 0.55, "In 5s": 0.03, "In 5p": 0.1, "C 2p": 0.024}}, "ground_state": {"method": "r²SCAN", "program": "our DFT code", "energy_above_hull_meV_per_atom": 24, "magnetic_order": "none"}, "notes_on_the_results": {"notes": ["Part of Hf 5d lies far down, among the s bands, which pull its lower mark down to −8.2 eV, and can pull its centre too, which comes out at −2.82 eV, so neither is given as a value.", "Part of In 5p lies far down, among the s bands, which pull its lower mark down to −6.9 eV, so that isn't given as a value.", "Within 1.5 eV of the Fermi level the density of states, per eV and atom and averaged over about 0.1 eV, is highest (0.85) at −1.10 eV. It stays above half of that from −1.88 to −0.38 eV, which reaches beyond those 1.5 eV. Within 1.5 eV of the Fermi level it is lowest (0.26) at +0.10 eV."]}, "run_times": {"this_property": ["Our DFT code, r²SCAN single point with density of states (8 atoms, 507 k-points, 2,645-point k-mesh for the density of states): 17 s on 16 vCPUs (AMD EPYC)."]}}